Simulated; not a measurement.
{"formula": "SrPtSn2Ge", "space_group": "I4mm", "property": "plasma frequency and Fermi velocity", "method": {"name": "r²SCAN", "program": "The DFT code and BoltzTraP2 26.3.1", "known_error": "In our tests on 28 metals, its plasma frequencies missed the measured ones by 13% in the median and were mostly too high, most of all in the magnets Fe and FeSn, at 1.7 and 2.6 times the measured."}, "notes": ["BoltzTraP2 interpolated the bands from 153 irreducible k-points. The sums over the Fermi surface are at 300 K, without spin–orbit coupling. The plasma frequency is Drude's, unscreened. All electrons are taken to have one mean free path λ, which isn't calculated. Correlations that make electrons heavier are left out."], "values": {"plasma_frequency_eV": 3.8, "rms_fermi_velocity_1e5_m_per_s": 7.29, "resistivity_times_mean_free_path_1e-16_ohm_m2": 26.2, "lowest_plasma_frequency_eV": 3.76, "highest_plasma_frequency_eV": 3.82, "resistivity_times_mean_free_path_along_best_axis_1e-16_ohm_m2": 23.8, "resistivity_times_mean_free_path_along_worst_axis_1e-16_ohm_m2": 27.7}, "structure": {"cell": {"a": 4.724, "c": 10.843}, "sites": [["Sr", "2a", 0, 0, 0], ["Pt", "2a", 0, 0, 0.3606], ["Sn", "4b", 0, 0.5, 0.243], ["Ge", "2a", 0, 0, 0.5843]], "relaxed_in": "r²SCAN", "starting_structure": "a calculated one from the Open Quantum Materials Database"}, "ground_state": {"method": "r²SCAN", "program": "dft", "energy_above_hull_meV_per_atom": 0, "magnetic_order": "none"}, "notes_on_the_results": {"notes": ["The plasma frequency is 3.82 eV in the ab plane and 3.76 along c, with a root mean square of 3.80. On their own k-mesh, these sums have 0.25 states per eV and atom at the Fermi level.", "The resistivity times λ is 27.7 × 10⁻¹⁶ Ω m² in the ab plane and 23.8 along c, with a harmonic mean of 26.2."]}, "run_times": {"this_property": ["r²SCAN single point with band energies, 3 runs (5 atoms, 400 k-points): from 21 s (bands at 66 k-points) to 40 s (bands at 320 k-points) on 4 vCPUs (AMD EPYC), summing to 87 s.", "BoltzTraP2, band interpolation and Boltzmann transport, 2 runs (5 atoms, 3 bands): 9 s (66 irreducible k-points) and 11 s (153 irreducible k-points) on 4 vCPUs (AMD EPYC).", "Together these used 7.1 vCPU-minutes."]}}